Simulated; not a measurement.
{"formula": "La2SnZrO7", "space_group": "Fd-3m", "property": "random alloy", "of": {"alloy": "La2(Sn1-xZrx)2O7", "x": 0.5}, "method": {"name": "r²SCAN on a special quasirandom cell of 110 atoms, at 0 K and without the entropy of mixing; the gap is HSE06's without spin–orbit coupling, self-consistent on one k-point, plus what a dense mesh adds in the end members, and with degenerate band edges averaged", "program": "The DFT code, and icet 4.0 for the arrangement", "known_error": "In our tests on crystals other than halides to which it gave 4 to 6 eV, HSE06 missed 14 measured band gaps by 0.4 eV on average, nearly always too narrow, and 28 edges of absorption by as much, either way; in 15 alloys, mostly of tetrahedral semiconductors, its bowing was 0.2 eV off on average."}, "notes": ["The distances are means over each shared site's 6 nearest atoms."], "caution": "Some of these results are doubtful; see the notes after them.", "values": {"band_gap_eV": 5.37, "band_gap_with_spin_orbit_eV": 5.37, "gap_type": "indirect", "valence_top_at": "X", "conduction_bottom_at": "Γ", "least_direct_gap_eV": 5.55, "end_members_gaps_in_this_structure_eV": {"La2Sn2O7": 4.4, "La2Zr2O7": 5.6}, "mixing_energy_meV_per_atom": 1.9, "interaction_parameter_eV_per_shared_site": 0.043, "formation_energy_eV_per_atom": -3.305, "density_g_per_cm3": 6.37, "volume_Å3_per_atom": 14.21, "volume_above_vegards_law_percent": 0.1, "mean_nearest_neighbour_distances_Å": {"Sn–O": 2.08, "Zr–O": 2.11}}, "structure": {"origin_choice": 2, "cell": {"a": 10.773}, "sites": [["La", "16c", 0, 0, 0], [{"Sn": 0.5, "Zr": 0.5}, "16d", 0.5, 0.5, 0.5], ["O", "8a", 0.125, 0.125, 0.125], ["O", "48f", 0.4196, 0.125, 0.125]], "relaxed_in": "r²SCAN", "starting_structure": "one between the relaxed La2Sn2O7 and La2Zr2O7, both begun in the structure of La2Sn2O7, which is a calculated one from the Materials Project"}, "ground_state": {"method": "r²SCAN", "program": "dft", "energy_above_hull_meV_per_atom": 2}, "notes_on_the_results": {"notes": ["The gap lies 0.2 eV above the line between the end members', and may be too wide by about as much, since so small a cell lacks the larger clusters that would narrow it. The bowing is in the same doubt.", "The bowing is of the gap from X to Γ, which is 4.73 eV in La2Sn2O7 and 5.60 in La2Zr2O7.", "The structure is the supercell's average, in La2Sn2O7's symmetry, and the atoms lie up to 0.05 Å from its sites. A learned potential took the relaxation's first steps, and DFT finished it.", "The formation energy is relative to double hcp La, grey Sn, ω-Zr (lower in r²SCAN than its usual form) and O₂ molecules."]}, "run_times": {"this_property": ["r²SCAN single point, 3 runs (22 atoms): from 4 s (3×3×3 k-mesh) to 11 s (5×5×5 k-mesh) on 4 vCPUs, summing to 21 s.", "r²SCAN relaxation (22 atoms, 3×3×3 k-mesh, 5 steps): 12 s on 4 vCPUs (Intel Xeon Platinum 8488C).", "r²SCAN single point with band energies, 2 runs (22 atoms, 3×3×3 k-mesh): 5 s (bands at 2 k-points) and 10 s (bands at 20 k-points) on 4 vCPUs (AMD EPYC).", "r²SCAN+SOC single point with band energies (22 atoms, 3×3×3 k-mesh, bands at 5 k-points): 9 s on 16 vCPUs (AMD EPYC).", "The learned potential PET-MAD, first guess at the structure, which DFT may not use (22 atoms): 13 s on 4 vCPUs (AMD EPYC).", "r²SCAN single point, 5 runs (22 atoms): from 14 s (5×5×5 k-mesh) to 28 s (40 k-points) on 4 vCPUs, summing to 1.7 min.", "r²SCAN relaxation, 2 runs (22 atoms, 5 steps): 12 s (16 k-points) and 17 s (3×3×3 k-mesh) on 4 vCPUs (Intel Xeon).", "r²SCAN relaxation (110 atoms, 2×2×2 k-mesh, 4 steps): 89 s on 16 vCPUs (Intel Xeon).", "r²SCAN single point with band energies, 4 runs (22 atoms): from 9 s (3×3×3 k-mesh, bands at 5 k-points) to 19 s (3×3×3 k-mesh, bands at 20 k-points) on 4 vCPUs (Intel Xeon), summing to 52 s.", "r²SCAN single point with band energies (110 atoms, 1 k-point, bands at 4 k-points): 41 s on 16 vCPUs (Intel Xeon).", "The learned potential PET-MAD, relaxations of the shaken end members, with the choice of their supercell (110 atoms): 49 s on 4 vCPUs (AMD EPYC).", "HSE06 single point with band energies, 4 runs (22 atoms, bands at 2 k-points): from 12 s (16 k-points) to 47 s (5 k-points) on 16 vCPUs (Intel Xeon), summing to 2.0 min.", "icet and the learned potential PET-MAD, search for a special quasirandom structure, and its relaxation to start DFT from (110 atoms): 46 s on 4 vCPUs (AMD EPYC).", "r²SCAN+SOC single point with band energies, 2 runs (22 atoms, 5 k-points, bands at 2 k-points): 33 to 34 s each on 4 vCPUs (Intel Xeon).", "HSE06 single point with unfolded bands (110 atoms, 1 k-point, bands at 2 k-points): 8.9 min on 16 vCPUs (AMD EPYC).", "Together these used 4.0 vCPU-hours.", "Of these, the runs added for a random alloy's supercell (methods run: r²SCAN, a learned potential, HSE06, r²SCAN+SOC) used 3.9 vCPU-hours.", "A calculation may also rest on runs that weren't added for it.", "Its runs, timed or not, include those on its pure end members."]}}